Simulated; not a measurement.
{"formula": "AgVO3", "space_group": "Cmcm", "property": "band gap", "method": {"name": "HSE06, without phonons or spin–orbit coupling, but for the values that name the coupling", "program": "dft", "known_error": "In our tests on 25 oxides of early transition metals to which it gave 2 to 4 eV, HSE06 missed the measured gap, mostly an edge of absorption, by 0.4 eV on average, and was usually too wide."}, "values": {"band_gap_eV": 2.41, "gap_type": "direct", "valence_top_at": "Γ", "conduction_bottom_at": "Γ", "least_direct_gap_eV": 2.41, "band_gap_with_spin_orbit_eV": 2.39}, "structure": {"cell": {"a": 5.675, "b": 11.336, "c": 5.159}, "sites": [["Ag", "4c", 0, 0.1128, 0.25], ["V", "4c", 0, 0.4477, 0.25], ["O", "4c", 0, 0.3049, 0.25], ["O", "8e", 0.2879, 0, 0]], "relaxed_in": "r²SCAN", "starting_structure": "a calculated one from the Open Quantum Materials Database"}, "ground_state": {"method": "r²SCAN", "program": "dft", "energy_above_hull_meV_per_atom": 61, "band_gap_eV": 1.16, "magnetic_order": "none"}, "notes_on_the_results": {"notes": ["The gap with spin–orbit coupling is HSE06's, less the 0.02 eV that the coupling takes from the gap in r²SCAN on this structure.", "The remaining notes are on the crystal's structure and ground state.", "The crystal's relaxation began in space group Cmc2_1 with 10 atoms in the primitive cell, and ended within 0.03 Å of the higher symmetry of space group Cmcm.", "The crystal lies 61 meV per atom above another structure of this formula, one from the Materials Project in space group Cm."]}, "run_times": {"this_property": ["HSE06 single point with band energies (10 atoms, 90 k-points, bands at 5 k-points): 25 s on 16 vCPUs (Intel Xeon).", "r²SCAN+SOC single point with band energies (10 atoms, 48 k-points, with a search for the band edges over many further k-points): 19 s on 16 vCPUs (Intel Xeon).", "Together these used 12 vCPU-minutes.", "Of these, the runs added for a study of the band edges with spin–orbit coupling (methods run: r²SCAN+SOC) used 5.1 vCPU-minutes.", "A calculation may also rest on runs that weren't added for it."]}}